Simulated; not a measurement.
{"subject": "A step of wet etching: the Ti–N bond of Ti(NH₂)₃–NHTi(NH₂)₃, attacked in water by HF with H₃O⁺, with 3 further water molecules", "context": "The cluster is a free molecule that stands for one site of a nitrogen-rich nitride of Ti, with no lattice to hold it. A metal starts with at most four neighbours here, fewer than it has in many solids, and so may react far more easily than its film. Its levels include its uptake of water, which is taken to be fast, so they aren't like for like with a nonmetal's. It can take up only the case's own few waters, which it shares with any second metal, so it may still have too few. The etchant is met in acidified HF. Clusters and etchants are crossed systematically, so this needn't be a workable etch, and one step's rate isn't a film's etch rate.", "cluster_smiles": "[NH2][Ti]([NH2])([NH2])[NH:2][Ti:1]([NH2])([NH2])[NH2]", "etchant_smiles": "[FH:3].[OH3+]", "numbered_atoms": "1 is the centre, 2 leaves it, and 3 or an atom like it attacks. Protons on N, O, S and halogens are free to move, so the names are of the starting forms.", "total_charge": 1, "method": {"search": "A learned potential (OrbMol-v2), with a correction for the solvent that we fitted to DFT, searched at random for the complexes, intermediates and saddles, with protons passing directly or by way of the other molecules. It kept only paths on which the named etchant breaks the named bond, though a water may bind the centre too, and which leave the cluster's other bonds whole. So an attack by another of the molecules, on another bond or on a capping group may be faster. It also left out structures with a further bridge to a metal, which can be much lower. Most of that search ran on a quicker network that we taught to copy the potential, which then refined the lowest. A second search tried more of the waters on each metal, and other ways of sharing them and their protons, at the minima and saddles of the likelier paths, and a third did so again at those that then seemed to decide the barrier. DFT converged those that seemed clearly lower, and ωB97M-V chose among them. B3LYP-D4 binds each of a metal's ligands about 10 kJ/mol more weakly than ωB97M-V. That, and its liking for H₃O⁺, were then allowed for in choosing those forms, the paths and the side wells. All structures are closed shells, so no path by way of radicals, or of the solid's own electrons and holes, was searched.", "structures_and_vibrations": "B3LYP-D4 in PySCF, in a C-PCM continuum of water with SMD's radii (but at least 2 Å for metals), then converged the lowest candidates, followed each saddle downhill to both its ends by relaxations in short steps, and gave the vibrations, by differences of its forces. Its basis is def2-SVP on H to F, and def2-TZVP on heavier atoms without the main groups' f functions, with diffuse functions on N, chalcogens and halogens. Every structure, vibration and energy here is from DFT or beyond. ", "energies": "Final energies are single points by PySCF, in the def2-TZVPD basis with density fitting, in SMD's continuum of water at 25 °C, with SMD18's radii for Br and I and at least 2 Å for each metal. Elements past Kr have def2's scalar-relativistic core potentials, and there is no other relativity, no spin–orbit coupling and no counterpoise correction. The second continuum is C-PCM, with 1.2 times the van der Waals radii (1.32 Å for H, and at least 2.4 Å for metals) and no surface tensions. The values in a vacuum are on the same structures. There most ions with two or more negative charges don't bind their last electrons, which only the basis holds in. CCSD(T) is a composite estimate of its basis limit in a vacuum, with ωB97M-V's solvation energy added: Hartree–Fock in quadruple zeta, MP2's correlation extrapolated from triple and quadruple zeta (both by PySCF), and Psi4's DLPNO-CCSD(T) less its local MP2 in triple zeta, with its normal cut-offs, but for a tight one on pairs and looser ones on triples. The bases are jun-cc-pV(n+d)Z for H, B to F and Al to Cl, cc-pwCVnZ for the d block, and aug-cc-pwCVnZ less its highest diffuse shell for the heavier p block, with core potentials from Cu on. The d block's outer cores and the heavier p block's d shells are correlated, and other cores are frozen. On 14 small reactions of ours, the local approximation was 0.014 eV (0.6% of their mean size) from canonical CCSD(T) on average, and at most 0.04 eV (3%), and bound every complex a little too weakly.", "charges_and_bond_orders": "Charges, Wiberg's bond orders (both in intrinsic atomic orbitals) and frontier levels are ωB97M-V's in SMD. Atoms are numbered by their lines in that point's own structure, and angles are in degrees.", "free_energies": "A free energy adds to each method's energy the zero-point and thermal terms of a rigid rotor and harmonic oscillator, with Grimme's free-rotor entropy for soft modes, at 1 mol/L. Each state is the lowest arrangement that was found for it, with no symmetry number or entropy of conformers, so values are for one bond. Changes of conformer and of hydrogen bonds, the moves of protons away from an intermediate's centre or within the reactants' and products' complexes, and a metal's uptake of water are all taken to be fast.", "barriers_and_rates": "The barrier is the largest rise in free energy along the path, from the separate reactants, their complex, or any intermediate that is reached before that rise's top. B3LYP-D4, with estimated thermal terms, judges which minima off the path are so reached. But where such a minimum seemed deep enough to raise the barrier, and its way in lay within about 30 kJ/mol of that top, ωB97M-V at 25 °C settles it for all methods. Every method's barrier is along the path that is lowest by ωB97M-V, which needn't be its own lowest. Rates are Eyring's, with no tunnelling or recrossing. The continuum is that of pure water at 25 °C at every temperature, which is a rough stand-in for a hot or concentrated bath, and its own entropy is counted in the energy. Bringing molecules together costs a gas's entropy here, so a barrier from the separate reactants probably grows too fast with temperature, by roughly 15 kJ/mol in 100 K, and these rates give no reliable activation energy."}, "known_errors": "These calculations missed their check against measurements, in every method. On 31 measured rates of molecules in water, ωB97M-V's barriers are 13 kJ/mol (17%) off on average, which is over a hundredfold in rate. It orders 49 of 53 clearly different pairs of molecules' rates rightly, but its differences are about as far off as the measured ones are large. Against 19 etch rates of Si, Ge and their compounds, each taken as one site's barrier, it's 27 kJ/mol (30%) off, and orders only 16 of 21 clear pairs rightly, so it doesn't predict selectivities. Its 22 activation energies are 30 kJ/mol (51%) too low on average. No molecule tested an oxidation, fluoride's attack on Si, or any bond of Si or Ge but Si–O, and nothing tested HfO₂, ZrO₂, a low-k film or any III–V compound but AlN. For metals, ωB97M-V's barriers are 15 kJ/mol (29%) too low on average for eight exchanges on dissolved Al and Ga. Against nine etch rates of metals' oxides they are 44 (54%) too low, and order only 8 of 14 clear pairs rightly. In our own tests, three new searches in place of the one, with an earlier and less thorough way of following them up, moved 102 barriers by 4 kJ/mol (6%) on average, 13 of them by over 10, and by at most 26. Converging and vibrating the structures again in a triple-zeta basis on every atom moved 21 smaller cases' barriers by 1.2 kJ/mol (1.4%) on average, and by at most 4. The forces leave out the grid's response. Adding it, on a finer grid, moved 34 structures' free energies by 0.3 kJ/mol on average (0.4% of a typical barrier), and by at most 3.", "separate_reactants": {"about": "The zero of every level is the cluster alone at 1 mol/L, and the etchant together with its waters at 1 mol/L, each in the continuum. That leaves out the coming together of HF and H₃O⁺ from a dilute bath, whose free energy is +21 kJ/mol by ωB97M-V at 1 mol/L, from three waters round each. The cluster's form has N(Ti)(Ti) and NH₃(Ti) in place of the named form's NH(Ti)(Ti) and NH₂(Ti), since none was found that is clearly lower by ωB97M-V. Its metal has taken up no more water there, so the other levels include any that it then binds.", "cluster": {"centre": "Ti6", "centre's_charge": 1.23, "centre's_neighbours": [{"atoms": "Ti6–N5", "group": "N(Ti), which leaves", "length_ang": 1.759, "bond_order": 1.61, "charge": -0.86, "hydrogen_bonds_accepted": 0}, {"atoms": "Ti6–N7", "group": "NH₂", "length_ang": 1.918, "bond_order": 0.99, "charge": -0.95, "hydrogen_bonds_accepted": 0, "angle_from_the_leaving_atom": 112}, {"atoms": "Ti6–N8", "group": "NH₃", "length_ang": 2.16, "bond_order": 0.41, "charge": -0.79, "hydrogen_bonds_accepted": 0, "angle_from_the_leaving_atom": 105}, {"atoms": "Ti6–N9", "group": "NH₂", "length_ang": 1.919, "bond_order": 0.99, "charge": -0.95, "hydrogen_bonds_accepted": 0, "angle_from_the_leaving_atom": 112}], "highest_filled_eV": -8.664, "lowest_empty_eV": 0.564, "imaginary_modes_counted_as_real_per_cm": ["62i"]}, "etchant_with_its_waters": {"molecules": "HF + H₃O⁺ + 3 H₂O", "highest_filled_eV": -12.274, "imaginary_modes_counted_as_real_per_cm": ["30i"]}}, "mechanism": "binding first: the metal takes a new group, beside its waters or in place of one, and the bond breaks afterwards", "lowest_path_found": [{"point": "the reactants' complex", "molecules": "Ti₂H₂₃N₇O₄²⁺ + F⁻", "free_energy_at_25_C_kJ_per_mol": {"ωB97M-V": -531.0, "PBE0-D3(BJ)": -506.6, "r²SCAN-D4": -523.3, "LC-ωPBE-D3(BJ)": -565.9, "ωB97M-V in C-PCM": -528.1}, "energy_without_thermal_terms_by_ωB97M-V_kJ_per_mol": -650.4, "centre": "Ti6", "centre's_charge": 1.44, "centre's_neighbours": [{"atoms": "Ti6–N5", "group": "NH₂(Ti), which leaves", "length_ang": 2.098, "bond_order": 0.55, "charge": -0.9, "hydrogen_bonds_accepted": 0}, {"atoms": "Ti6–N7", "group": "NH₃", "length_ang": 2.237, "bond_order": 0.35, "charge": -0.8, "hydrogen_bonds_accepted": 0, "angle_from_the_leaving_atom": 91}, {"atoms": "Ti6–N8", "group": "NH₃", "length_ang": 2.291, "bond_order": 0.28, "charge": -0.81, "hydrogen_bonds_accepted": 0, "angle_from_the_leaving_atom": 82}, {"atoms": "Ti6–N9", "group": "NH₃", "length_ang": 2.232, "bond_order": 0.36, "charge": -0.78, "hydrogen_bonds_accepted": 0, "angle_from_the_leaving_atom": 164}, {"atoms": "Ti6–O12", "group": "OH", "length_ang": 1.86, "bond_order": 0.92, "charge": -0.81, "hydrogen_bonds_accepted": 0, "angle_from_the_leaving_atom": 99}, {"atoms": "Ti6–O14", "group": "OH", "length_ang": 1.741, "bond_order": 1.38, "charge": -0.68, "hydrogen_bonds_accepted": 0, "angle_from_the_leaving_atom": 94}]}, {"point": "saddle 1", "what": "Between the two ends of its descents, Ti6–F10 forms.", "unstable_mode_per_cm": "82i", "that_mode_mostly_changes": ["Ti6–F10"], "free_energy_at_25_C_kJ_per_mol": {"ωB97M-V": -502.2, "PBE0-D3(BJ)": -479.1, "r²SCAN-D4": -486.1, "LC-ωPBE-D3(BJ)": -542.3, "ωB97M-V in C-PCM": -494.9}, "energy_without_thermal_terms_by_ωB97M-V_kJ_per_mol": -630.5, "centre": "Ti6", "centre's_charge": 1.42, "centre's_neighbours": [{"atoms": "Ti6–N5", "group": "NH₂(Ti), which leaves", "length_ang": 2.091, "bond_order": 0.52, "charge": -0.94, "hydrogen_bonds_accepted": 0}, {"atoms": "Ti6–N7", "group": "NH₃", "length_ang": 2.177, "bond_order": 0.39, "charge": -0.8, "hydrogen_bonds_accepted": 0, "angle_from_the_leaving_atom": 150}, {"atoms": "Ti6–N8", "group": "NH₃", "length_ang": 2.166, "bond_order": 0.4, "charge": -0.8, "hydrogen_bonds_accepted": 0, "angle_from_the_leaving_atom": 90}, {"atoms": "Ti6–N9", "group": "NH₃", "length_ang": 2.164, "bond_order": 0.41, "charge": -0.79, "hydrogen_bonds_accepted": 0, "angle_from_the_leaving_atom": 87}, {"atoms": "Ti6–F10", "group": "F", "length_ang": 3.041, "bond_order": 0.04, "charge": -0.74, "hydrogen_bonds_accepted": 4, "angle_from_the_leaving_atom": 90}, {"atoms": "Ti6–O14", "group": "O", "length_ang": 1.631, "bond_order": 2.02, "charge": -0.62, "hydrogen_bonds_accepted": 0, "angle_from_the_leaving_atom": 106}]}, {"point": "intermediate 1", "what": "an intermediate with the bond whole, and a new group other than water on the metal", "molecules": "Ti₂H₂₁N₇O₃F⁺ + H₂O", "free_energy_at_25_C_kJ_per_mol": {"ωB97M-V": -577.7, "PBE0-D3(BJ)": -547.8, "r²SCAN-D4": -561.5, "LC-ωPBE-D3(BJ)": -612.5, "ωB97M-V in C-PCM": -576.1}, "energy_without_thermal_terms_by_ωB97M-V_kJ_per_mol": -699.2, "centre": "Ti6", "centre's_charge": 1.41, "centre's_neighbours": [{"atoms": "Ti6–N5", "group": "NH₂(Ti), which leaves", "length_ang": 2.117, "bond_order": 0.51, "charge": -0.92, "hydrogen_bonds_accepted": 0}, {"atoms": "Ti6–N7", "group": "NH₃", "length_ang": 2.232, "bond_order": 0.35, "charge": -0.79, "hydrogen_bonds_accepted": 0, "angle_from_the_leaving_atom": 164}, {"atoms": "Ti6–N8", "group": "NH₃", "length_ang": 2.389, "bond_order": 0.21, "charge": -0.84, "hydrogen_bonds_accepted": 0, "angle_from_the_leaving_atom": 80}, {"atoms": "Ti6–N9", "group": "NH₃", "length_ang": 2.218, "bond_order": 0.35, "charge": -0.8, "hydrogen_bonds_accepted": 0, "angle_from_the_leaving_atom": 94}, {"atoms": "Ti6–F10", "group": "F", "length_ang": 1.871, "bond_order": 0.66, "charge": -0.58, "hydrogen_bonds_accepted": 0, "angle_from_the_leaving_atom": 95}, {"atoms": "Ti6–O14", "group": "O", "length_ang": 1.675, "bond_order": 1.79, "charge": -0.71, "hydrogen_bonds_accepted": 1, "angle_from_the_leaving_atom": 98}], "imaginary_modes_counted_as_real_per_cm": ["52i"]}, {"point": "saddle 2", "what": "Between the two ends of its descents, Ti6–N5 breaks.", "unstable_mode_per_cm": "66i", "that_mode_mostly_changes": ["N5–Ti6"], "free_energy_at_25_C_kJ_per_mol": {"ωB97M-V": -527.7, "PBE0-D3(BJ)": -503.2, "r²SCAN-D4": -517.9, "LC-ωPBE-D3(BJ)": -560.7, "ωB97M-V in C-PCM": -524.5}, "energy_without_thermal_terms_by_ωB97M-V_kJ_per_mol": -649.2, "centre": "Ti6", "centre's_charge": 1.43, "centre's_neighbours": [{"atoms": "Ti6–N5", "group": "NH₂(Ti), which leaves", "length_ang": 3.425, "bond_order": 0, "charge": -0.95, "hydrogen_bonds_accepted": 1}, {"atoms": "Ti6–N7", "group": "NH₃", "length_ang": 2.156, "bond_order": 0.41, "charge": -0.79, "hydrogen_bonds_accepted": 0, "angle_from_the_leaving_atom": 88}, {"atoms": "Ti6–N8", "group": "NH₃", "length_ang": 2.164, "bond_order": 0.4, "charge": -0.81, "hydrogen_bonds_accepted": 0, "angle_from_the_leaving_atom": 80}, {"atoms": "Ti6–N9", "group": "NH₃", "length_ang": 2.162, "bond_order": 0.4, "charge": -0.79, "hydrogen_bonds_accepted": 0, "angle_from_the_leaving_atom": 63}, {"atoms": "Ti6–F10", "group": "F", "length_ang": 1.868, "bond_order": 0.64, "charge": -0.56, "hydrogen_bonds_accepted": 1, "angle_from_the_leaving_atom": 69}, {"atoms": "Ti6–O14", "group": "O", "length_ang": 1.636, "bond_order": 1.98, "charge": -0.65, "hydrogen_bonds_accepted": 0, "angle_from_the_leaving_atom": 167}]}, {"point": "the products' complex", "molecules": "TiH₁₃N₄O₂⁺ + TiH₁₀N₃O₂F", "free_energy_at_25_C_kJ_per_mol": {"ωB97M-V": -616.7, "PBE0-D3(BJ)": -582.4, "r²SCAN-D4": -605.2, "LC-ωPBE-D3(BJ)": -647.7, "ωB97M-V in C-PCM": -612.0}, "energy_without_thermal_terms_by_ωB97M-V_kJ_per_mol": -737.2, "centre": "Ti6", "centre's_charge": 1.41, "centre's_neighbours": [{"atoms": "Ti6–N5", "group": "NH₃(Ti), which leaves", "length_ang": 6.377, "bond_order": 0, "charge": -0.8, "hydrogen_bonds_accepted": 0}, {"atoms": "Ti6–N7", "group": "NH₃", "length_ang": 2.575, "bond_order": 0.16, "charge": -0.84, "hydrogen_bonds_accepted": 0}, {"atoms": "Ti6–N8", "group": "NH₃", "length_ang": 2.29, "bond_order": 0.31, "charge": -0.8, "hydrogen_bonds_accepted": 0}, {"atoms": "Ti6–N9", "group": "NH₃", "length_ang": 2.247, "bond_order": 0.34, "charge": -0.79, "hydrogen_bonds_accepted": 0}, {"atoms": "Ti6–F10", "group": "F", "length_ang": 1.898, "bond_order": 0.58, "charge": -0.59, "hydrogen_bonds_accepted": 1}, {"atoms": "Ti6–O12", "group": "O", "length_ang": 1.677, "bond_order": 1.74, "charge": -0.74, "hydrogen_bonds_accepted": 2}, {"atoms": "Ti6–O14", "group": "OH", "length_ang": 1.894, "bond_order": 0.82, "charge": -0.87, "hydrogen_bonds_accepted": 0}]}], "barrier": {"at_25_C_kJ_per_mol": {"ωB97M-V": 50.0, "PBE0-D3(BJ)": 44.6, "r²SCAN-D4": 43.6, "LC-ωPBE-D3(BJ)": 51.8, "ωB97M-V in C-PCM": 51.6}, "range_over_the_methods_kJ_per_mol": 8.2, "that_range_as_percent_of_ωB97M-V's_barrier": 16, "by_ωB97M-V_it_runs": "from intermediate 1 to saddle 2", "its_parts_by_ωB97M-V_kJ_per_mol": {"energy_in_a_vacuum": 31.0, "the_continuum": 19.1, "zero_point_energy": -3.8, "thermal_enthalpy": -2.2, "minus_T_times_entropy": 6.0}, "the_same_rise_by_the_structures'_B3LYP-D4_kJ_per_mol": 34.9}, "rates": [{"celsius": 25, "barrier_by_ωB97M-V_kJ_per_mol": 50.0, "log10_of_the_rate_per_second_with_1_mol_per_L_of_etchant_with_its_parts_together": {"ωB97M-V": 4.0, "PBE0-D3(BJ)": 5.0, "r²SCAN-D4": 5.2, "LC-ωPBE-D3(BJ)": 3.7, "ωB97M-V in C-PCM": 3.8}}, {"celsius": 80, "barrier_by_ωB97M-V_kJ_per_mol": 50.9, "log10_of_the_rate_per_second_with_1_mol_per_L_of_etchant_with_its_parts_together": {"ωB97M-V": 5.3, "PBE0-D3(BJ)": 6.1, "r²SCAN-D4": 6.3, "LC-ωPBE-D3(BJ)": 5.1, "ωB97M-V in C-PCM": 5.1}}], "net_reaction": {"about": "That bond's reaction with the neutral reagent, between separate molecules in the continuum with no explicit water, each at 1 mol/L but for water, which is pure. The form of [NH2][Ti]([NH2])([NH2])[NH][Ti]([NH2])([NH2])[NH2] that is used has N(Ti)(Ti) and NH₃(Ti) in place of the named form's NH(Ti)(Ti) and NH₂(Ti), since none was found that is clearly lower by ωB97M-V. Against eight measured equilibria, ωB97M-V's net reactions are 28 kJ/mol (109%) too favourable for the four in which HF replaces a borate's OH, and 6 (47%) off on average for the rest. Against the NBS tables (Wagman et al., J. Phys. Chem. Ref. Data 11, Suppl. 2, 1982), ωB97M-V in SMD hydrates a lone HF 14 kJ/mol (43%) too weakly, and a water 4 kJ/mol (16%) too strongly, which by itself makes the side with HF too high.", "smiles": "F + [NH2][Ti]([NH2])([NH2])[NH][Ti]([NH2])([NH2])[NH2] >> [NH2][Ti]([NH2])([NH2])[F] + [NH2][Ti]([NH2])([NH2])[NH2]", "free_energy_at_25_C_kJ_per_mol": {"ωB97M-V": -100.0, "PBE0-D3(BJ)": -91.4, "r²SCAN-D4": -94.9, "LC-ωPBE-D3(BJ)": -103.6, "CCSD(T)": -54.6, "ωB97M-V in C-PCM": -99.6}, "energy_without_thermal_terms_by_ωB97M-V_kJ_per_mol": -80.8}, "other_saddles_or_held_points": {"about": "These are the structures' own B3LYP-D4 energies, with no thermal terms, above the reactants' complex. None is on the paths above.", "list": [{"between": ["the reactants' complex", "an intermediate with the bond whole, and a new group other than water on the metal"], "is_a_saddle": true, "energy_kJ_per_mol": 45.8, "changing_bonds_ang": ["Ti–F 3.01"]}, {"between": ["the products' complex", "an intermediate with the bond whole, and a new group other than water on the metal"], "is_a_saddle": true, "energy_kJ_per_mol": 80.5, "changing_bonds_ang": ["N–Ti 3.13"]}, {"between": ["intermediate 1", "an intermediate with the bond whole, and a new group other than water on the metal"], "is_a_saddle": true, "energy_kJ_per_mol": 83.4, "changing_bonds_ang": ["N–H 1.38", "O–H 1.15", "O–H 1.39", "O–H 1.08"]}, {"between": ["the reactants' complex", "the products' complex"], "is_a_saddle": true, "energy_kJ_per_mol": 98.8, "changing_bonds_ang": ["N–Ti 2.30", "Ti–F 3.11", "F–H 1.04", "O–H 1.33"]}]}, "starts_in_the_search": 12294, "series": ["M(NH₂)₃–NHM(NH₂)₃, in which what changes is the element M", "Ti(NH₂)₃–NHTi(NH₂)₃ with each etchant"], "structures_ang": {"the separate cluster": ["N 2.325 -2.134 0.810", "Ti 0.599 -1.329 1.126", "N 0.876 0.056 2.472", "N -0.730 -2.518 1.861", "N -0.024 -0.660 -0.457", "Ti -0.499 0.950 -0.985", "N 0.968 2.184 -0.927", "N -0.995 0.728 -3.076", "N -2.111 1.529 -0.122", "H 2.851 -2.657 1.512", "H 2.803 -2.211 -0.088", "H 1.640 0.731 2.434", "H 0.125 0.445 3.043", "H -1.644 -2.730 1.460", "H -0.568 -3.133 2.661", "H -1.318 1.605 -3.498", "H 1.939 1.999 -0.675", "H 0.845 3.192 -1.050", "H -1.740 0.040 -3.222", "H -0.193 0.414 -3.630", "H -2.703 1.005 0.523", "H -2.448 2.494 -0.171"], "the reactants' complex": ["N -2.498 -0.020 1.381", "Ti -1.408 0.991 -0.566", "N -3.169 2.364 -0.514", "N -2.982 -0.317 -1.552", "N -0.240 -0.808 -0.468", "Ti 1.670 -1.080 0.358", "N 2.151 1.090 0.099", "N 2.276 -1.069 -1.851", "N 3.872 -1.066 0.724", "F -0.259 0.794 3.142", "O -0.498 2.013 0.733", "O 1.764 -2.933 0.241", "O -0.788 1.593 -1.998", "O 1.140 -0.753 1.985", "H -3.379 0.420 1.655", "H -2.696 -1.021 1.306", "H -3.665 2.410 -1.408", "H -3.870 2.146 0.199", "H -3.239 0.053 -2.471", "H -3.849 -0.387 -1.013", "H -0.239 -1.191 -1.416", "H 2.490 1.385 -0.819", "H 2.833 1.421 0.783", "H 1.272 1.602 0.286", "H 2.039 -1.968 -2.279", "H 4.425 -0.569 0.021", "H 4.086 -0.627 1.624", "H -0.792 -1.475 0.080", "H -2.843 3.314 -0.318", "H -1.855 0.100 2.174", "H -0.488 1.687 1.662", "H 1.795 -0.351 -2.401", "H 1.565 -3.462 1.029", "H 4.238 -2.021 0.768", "H -2.665 -1.276 -1.710", "H 3.276 -0.929 -2.015", "H 0.530 -0.060 2.549"], "saddle 1": ["N -0.611 -3.344 0.355", "Ti -1.410 -1.079 0.021", "N -2.531 -2.121 -1.589", "N 0.220 -1.116 -1.512", "N 0.219 -0.522 1.319", "Ti 1.273 1.280 1.430", "N 2.047 3.067 0.458", "N 2.958 0.355 0.431", "N -0.649 2.270 1.374", "F 1.412 1.411 -1.605", "O -2.575 -1.648 1.400", "O -0.979 2.278 -2.178", "O -2.018 0.435 -0.383", "O 1.744 1.432 2.985", "H -0.164 -3.437 1.271", "H -1.404 -3.991 0.366", "H -2.144 -3.023 -1.879", "H -3.492 -2.301 -1.284", "H 0.965 -1.781 -1.294", "H 0.666 -0.180 -1.579", "H 0.909 -1.279 1.267", "H 1.568 3.943 0.683", "H 1.905 2.853 -0.543", "H 3.046 3.227 0.614", "H 3.068 -0.649 0.599", "H -1.105 2.213 2.290", "H -0.647 3.259 1.112", "H -0.190 -0.634 2.254", "H -2.598 -1.545 -2.431", "H 0.054 -3.716 -0.327", "H -3.275 -1.029 1.651", "H 2.751 0.501 -0.569", "H -0.038 2.005 -2.005", "H -1.256 1.765 0.705", "H -0.102 -1.352 -2.453", "H 3.860 0.792 0.640", "H -1.478 1.664 -1.594"], "intermediate 1": ["N -1.484 -2.135 -2.726", "Ti -0.448 -0.921 -1.162", "N 0.503 -0.028 -3.188", "N 1.256 -2.386 -1.501", "N 1.022 0.276 -0.188", "Ti 0.884 1.201 1.711", "N 0.301 2.517 3.417", "N -0.500 2.674 0.439", "N -1.120 0.350 2.134", "F 2.242 2.447 1.386", "O -1.704 0.476 -1.360", "O 0.812 -2.615 2.082", "O -1.013 -1.829 0.133", "O 1.635 -0.004 2.600", "H -0.895 -2.796 -3.240", "H -2.237 -2.686 -2.305", "H 0.569 -0.694 -3.962", "H -0.084 0.741 -3.521", "H 1.715 -2.572 -0.605", "H 1.987 -2.082 -2.148", "H 1.239 1.032 -0.845", "H -0.081 1.996 4.211", "H -0.390 3.233 3.178", "H 1.125 3.015 3.765", "H -1.211 3.201 0.951", "H -1.241 -0.483 1.541", "H -1.196 0.037 3.104", "H 1.886 -0.268 -0.122", "H 1.442 0.360 -3.069", "H -1.921 -1.533 -3.427", "H -2.479 0.456 -0.780", "H 0.071 3.365 -0.052", "H 0.145 -2.417 1.386", "H -1.917 0.965 1.957", "H 0.929 -3.295 -1.840", "H -0.993 2.128 -0.278", "H 1.153 -1.723 2.321"], "saddle 2": ["N -1.490 -3.057 -1.012", "Ti -0.346 -1.268 -0.160", "N 1.454 -2.470 -1.289", "N -0.027 -2.862 1.418", "N 1.158 -0.256 0.608", "Ti 0.123 2.997 0.334", "N -1.907 2.281 0.460", "N -0.090 2.347 -1.719", "N 2.217 2.593 -0.021", "F 0.360 2.521 2.125", "O -0.606 -0.433 -1.897", "O -1.130 0.376 3.231", "O -1.629 -0.574 0.711", "O -0.011 4.625 0.232", "H -0.985 -3.946 -0.994", "H -2.369 -3.212 -0.511", "H 1.152 -3.031 -2.089", "H 2.129 -1.794 -1.655", "H 0.702 -3.545 1.201", "H -0.873 -3.396 1.634", "H 2.121 -0.579 0.499", "H -2.355 2.620 1.315", "H -1.904 1.242 0.508", "H -2.511 2.558 -0.318", "H 0.718 2.577 -2.305", "H 2.613 2.968 -0.887", "H 2.809 2.919 0.749", "H 1.070 0.161 1.535", "H 1.985 -3.100 -0.683", "H -1.741 -2.882 -1.988", "H -0.113 -0.783 -2.653", "H -0.248 1.317 -1.799", "H -0.580 1.145 2.994", "H 2.284 1.566 -0.050", "H 0.255 -2.403 2.287", "H -0.894 2.804 -2.160", "H -1.341 -0.027 2.352"], "the products' complex": ["N -0.880 1.149 -1.747", "Ti 0.838 -0.044 -2.428", "N 2.912 -0.708 -2.812", "N 1.873 1.151 -0.585", "N 1.534 1.860 -3.448", "Ti -0.562 -0.245 2.196", "N -2.887 0.297 3.161", "N -1.980 -1.226 0.689", "N -0.986 -2.146 3.316", "F -0.883 1.305 1.147", "O 0.513 -1.415 -1.197", "O 0.842 -0.854 1.510", "O 0.175 -0.640 -3.840", "O -0.003 0.583 3.804", "H -0.941 2.088 -2.149", "H -1.750 0.674 -2.000", "H 2.911 -1.720 -2.964", "H 3.334 -0.294 -3.648", "H 2.891 1.234 -0.641", "H 1.664 0.639 0.280", "H 2.056 1.642 -4.301", "H -3.625 -0.385 2.975", "H -2.850 0.422 4.175", "H -3.207 1.186 2.769", "H -1.440 -1.427 -0.160", "H -0.962 -2.977 2.719", "H -0.271 -2.284 4.035", "H 0.934 0.528 4.045", "H 3.558 -0.532 -2.039", "H -0.890 1.260 -0.722", "H 0.734 -1.278 -0.247", "H -2.422 -2.102 0.978", "H 0.743 2.436 -3.748", "H -1.889 -2.153 3.797", "H 1.518 2.100 -0.455", "H -2.735 -0.591 0.422", "H 2.136 2.468 -2.887"]}, "run_times": ["search by a learned potential (OrbMol-v2) plus a model of solvation (37 atoms): 733 s on 32 vCPUs (AMD EPYC).", "convergence of saddles, with the descents to their ends, by B3LYP-D4 in C-PCM water, in PySCF, 9 runs (37 atoms): 217 to 1,940 s each on 16 vCPUs (AMD EPYC, Intel Xeon).", "relaxation of the lowest candidates by B3LYP-D4 in C-PCM water, in PySCF, 5 runs (37 atoms): 959 to 1,443 s each on 16 vCPUs (AMD EPYC, Intel Xeon).", "search by a learned potential (OrbMol-v2) plus a model of solvation, 11 runs (11 to 37 atoms): 29 to 3,497 s each on 16 vCPUs (AMD EPYC, Intel Xeon).", "vibrations by B3LYP-D4 in C-PCM water, in PySCF, 6 runs (37 atoms): 1,348 to 2,260 s each on 32 vCPUs (AMD EPYC, Intel Xeon).", "def2-TZVPD single points in PySCF, in four functionals in SMD water, and in ωB97M-V also in C-PCM and a vacuum, 7 runs (37 atoms): 1,242 to 2,409 s each on 8 vCPUs (AMD EPYC, Intel Xeon).", "relaxation of the lowest candidates by B3LYP-D4 in C-PCM water, in PySCF, 3 runs (22 atoms): 422 to 673 s each on 8 vCPUs (AMD EPYC).", "vibrations by B3LYP-D4 in C-PCM water, in PySCF, 3 runs (22 atoms): 605 to 843 s each on 16 vCPUs (AMD EPYC, Intel Xeon).", "def2-TZVPD single points in PySCF, in four functionals in SMD water, and in ωB97M-V also in C-PCM and a vacuum, 9 runs (2 to 22 atoms): 11 to 922 s each on 4 vCPUs (AMD EPYC, Intel Xeon).", "relaxation of the lowest candidates by B3LYP-D4 in C-PCM water, in PySCF, 10 runs (2 to 15 atoms): 12 to 206 s each on 4 vCPUs (AMD EPYC, Intel Xeon).", "vibrations by B3LYP-D4 in C-PCM water, in PySCF, 6 runs (2 to 15 atoms): 7 to 375 s each on 4 vCPUs (AMD EPYC, Intel Xeon).", "search by a learned potential (OrbMol-v2) plus a model of solvation (2 atoms): 11 s on 4 vCPUs (AMD EPYC)."]}